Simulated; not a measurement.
{"series": "Wet etching by water, with 2 further water molecules: Si–NHSiH₃, with OH or F on the centre", "what_changes": "the number of F groups on the centre", "about": "These values are gathered from the members' own records, and the series may have further members that aren't given here. A pair of members is compared in the methods that have both. The methods disagree on it if two put it in opposite orders, each by more than any stated margin, and it's otherwise too close to tell if one is within that margin. Signs are counted likewise. A percentage is null where the mean size is within the margin. Agreement between methods doesn't show that they're right.", "quantities": [{"quantity": "the free-energy barrier at 25 °C, in kJ/mol, as the largest rise from the separate reactants, their complex or an intermediate", "methods_and_checks": ["Each cluster is a free molecule, whose name gives the bond that breaks after a dash, or as atoms 1 and 2 of its SMILES, and one step's rate isn't a film's etch rate. The functionals' values are def2-TZVPD single points by PySCF 2.15.1, in SMD water unless another continuum is named, on B3LYP-D4's structures, which a learned potential proposed, and with B3LYP-D4's vibrations. Any CCSD(T) is Psi4 1.11's DLPNO, with MP2's correction to the basis limit and ωB97M-V's solvation. The separate reactants are the cluster alone, and the etchant with its waters, each at 1 mol/L but for water, which is pure. Every method's barrier is along the path whose top is the lowest found by ωB97M-V, though it may start from a minimum beside that path, and every method's highest free energy is on that same path, which needn't be the lowest by the other methods. These calculations missed their check against measurements. ωB97M-V's barriers are 13 kJ/mol (17%) off on average for molecules in water, and order 49 of 53 clearly different pairs rightly, but its differences are about as far off as the measured ones are large. Against films' etch rates it's 27 kJ/mol (30%) off for Si, Ge and their compounds, and 44 (54%) too low for metals' oxides. It orders only 24 of 35 clear pairs of films rightly, and wrongly makes nitride faster than silica in dilute HF, and Ge slower than Si in H₂O₂."], "members": [{"member": "Si(OH)₃–NHSiH₃", "note": "Associative.", "ωB97M-V": 93.5, "PBE0-D3(BJ)": 85.3, "r²SCAN-D4": 73.4, "LC-ωPBE-D3(BJ)": 88.6, "CCSD(T)": 103.8, "ωB97M-V in C-PCM": 96.1}, {"member": "SiF₃–NHSiH₃", "note": "Associative.", "ωB97M-V": 41.0, "LC-ωPBE-D3(BJ)": 44.5, "CCSD(T)": 53.7, "ωB97M-V in C-PCM": 47.8}]}, {"quantity": "the path's highest free energy above the separate reactants at 25 °C, in kJ/mol", "methods_and_checks": ["Each cluster is a free molecule, whose name gives the bond that breaks after a dash, or as atoms 1 and 2 of its SMILES, and one step's rate isn't a film's etch rate. The functionals' values are def2-TZVPD single points by PySCF 2.15.1, in SMD water unless another continuum is named, on B3LYP-D4's structures, which a learned potential proposed, and with B3LYP-D4's vibrations. Any CCSD(T) is Psi4 1.11's DLPNO, with MP2's correction to the basis limit and ωB97M-V's solvation. The separate reactants are the cluster alone, and the etchant with its waters, each at 1 mol/L but for water, which is pure. Every method's barrier is along the path whose top is the lowest found by ωB97M-V, though it may start from a minimum beside that path, and every method's highest free energy is on that same path, which needn't be the lowest by the other methods. These calculations missed their check against measurements. ωB97M-V's barriers are 13 kJ/mol (17%) off on average for molecules in water, and order 49 of 53 clearly different pairs rightly, but its differences are about as far off as the measured ones are large. Against films' etch rates it's 27 kJ/mol (30%) off for Si, Ge and their compounds, and 44 (54%) too low for metals' oxides. It orders only 24 of 35 clear pairs of films rightly, and wrongly makes nitride faster than silica in dilute HF, and Ge slower than Si in H₂O₂."], "members": [{"member": "Si(OH)₃–NHSiH₃", "ωB97M-V": 93.5, "PBE0-D3(BJ)": 85.3, "r²SCAN-D4": 73.4, "LC-ωPBE-D3(BJ)": 88.6, "CCSD(T)": 103.8, "ωB97M-V in C-PCM": 96.1}, {"member": "SiF₃–NHSiH₃", "ωB97M-V": 41.0, "LC-ωPBE-D3(BJ)": 44.5, "CCSD(T)": 53.7, "ωB97M-V in C-PCM": 47.8}]}, {"quantity": "the free energy of the whole reaction with the neutral reagent, between separate molecules with no explicit water at 25 °C, in kJ/mol", "methods_and_checks": ["Each cluster is a free molecule, whose name gives the bond that breaks after a dash, or as atoms 1 and 2 of its SMILES, and one step's rate isn't a film's etch rate. The functionals' values are def2-TZVPD single points by PySCF 2.15.1, in SMD water unless another continuum is named, on B3LYP-D4's structures, which a learned potential proposed, and with B3LYP-D4's vibrations. Any CCSD(T) is Psi4 1.11's DLPNO, with MP2's correction to the basis limit and ωB97M-V's solvation. The separate reactants are the cluster alone, and the etchant with its waters, each at 1 mol/L but for water, which is pure.", "Against eight measured equilibria, ωB97M-V's net reactions are 28 kJ/mol (109%) too favourable for the four in which HF replaces a borate's OH, and 6 (47%) off on average for the rest."], "members": [{"member": "Si(OH)₃–NHSiH₃", "PBE0-D3(BJ)": -35.2, "r²SCAN-D4": -40.4, "LC-ωPBE-D3(BJ)": -33.6, "CCSD(T)": -36.3, "ωB97M-V in C-PCM": -41.5}, {"member": "SiF₃–NHSiH₃", "ωB97M-V": -30.4, "PBE0-D3(BJ)": -28.5, "r²SCAN-D4": -34.3, "LC-ωPBE-D3(BJ)": -26.5, "CCSD(T)": -30.7, "ωB97M-V in C-PCM": -35.9}]}]}